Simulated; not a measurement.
{"property": "hyperfine couplings of a paramagnetic defect, as ESR and ENDOR would see them", "host": "α-quartz SiO₂", "formula": "SiO2", "defect": "S on a site of O next to a vacancy of Si", "symbol": "S_O–v_Si", "charge": 1, "spin_S": "1/2", "method": "Every coupling is calculated by DFT, and not measured, in the plane-wave PAW program VASP 6.6.1 (a patched build), with the tensors as in Szász, Hornos, Marsman and Gali (Phys. Rev. B 88, 075202). Each is under its method's name: the screened hybrid HSE06; DD-PBE0, an unscreened hybrid with a share of 1/ε∞ = 0.417 of exact exchange (with ε∞ from r²SCAN in our DFT code); the meta-GGA r²SCAN; or the GGA PBEsol. With less exact exchange a trapped carrier tends to spread further. The cell has 144 sites, on r²SCAN's lattice from our DFT code, with the Γ point alone, a cutoff of 400 eV and the PAW files O, S_GW and Si_GW. The starting structure and the spin came from an earlier search over sites, shapes and spins, in r²SCAN and HSE06 in our DFT code. HSE06 relaxed it at that spin, aiming at forces under 0.05 eV/Å. Each method was then made self-consistent at that one structure and spin, from HSE06's orbitals. The contact term includes VASP's perturbative term for the core's polarisation at O, which VASP finds with a GGA's potential in every method. It leaves out the frozen core's polarisation at S and Si. The calculation is scalar-relativistic, with no spin–orbit coupling, and so has no g shift and no orbital term. It has no vibrations either. Nuclear spins, moments and abundances are from EasySpin's table, after Stone (IAEA INDC(NDS)-0658 and 0650).", "lab_check": "For nuclei other than transition-metal guests' own, the method passed its check against 73 measured couplings of 45 centres: HSE06's median error in a coupling's size was 7%, with 65 within 30%. DD-PBE0's was 7%, r²SCAN's 10% and PBEsol's 19%. HSE06's median error in 16 measured quadrupole couplings' sizes was 8%, and 58 of 71 centres had the point group of their source's model. Signs weren't checked, and many of the measured values were read from abstracts or from others' tables. Another 8 measured centres have no finished calculation.", "known_error": "In tests in HSE06 on a few centres, the largest coupling of the atom with the most spin changed by up to 7% in a cell twice as large (5 centres, in SiC, AlN, Si₃N₄ and HfO₂), by up to 3% with a higher cutoff and finer grids (9 centres), and by under 1% when relaxed further (10). In the first two of those tests, weaker couplings changed by up to 11% and 6%. All of those were at the Γ point. For five more centres in smaller cells of InGaZnO₄, In₂O₃ and ZnO, three of them at a mean-value point, the higher cutoff and finer grids changed none by over 4%. In narrower gaps the spin reaches further, and the errors are larger: for Se⁺ in Si, in PBEsol, 512 sites on a mesh changed the nearest Si's coupling by about 20%, and a weaker one by over a factor of two. Each PAW file was tested on a few small radicals or free ions, against all-electron X2C in PySCF in the same functional, with the coupling's operator by our own code. Each isotope below has VASP's error in a for the worst test with s-like spin, and for the worst with pure p or d spin, whose a comes from polarisation alone, where there was such a test. Those errors are percentages of the all-electron HSE06 value, and a positive one lies on the side away from zero. With p or d spin, much of r²SCAN's and PBEsol's difference from HSE06 in a is this error in the core's treatment, so b and the atoms' spins compare the functionals more fairly. The field gradients weren't tested in that way. Quadrupole couplings of B, Zn, Ga, Ge and In may be somewhat off. Searching 61 defects again, with three times the random moves, found a lower state at 7 of their 183 stable charges (4%).", "definitions": "Couplings are for H = S·A·I, with the state's whole spin S, and include the sign of the isotope's magnetic moment. The isotropic part a is the contact term. The axial part b is half of the dipolar principal value of largest size, so an axial tensor has a + 2b along its axis and a − b across it. At g = 2, 28.0 MHz splits a line by 1 mT. Vzz is the electric field gradient's principal value of largest size, and η is |Vxx − Vyy|/|Vzz|. In the methods other than HSE06, b and Vzz are from the principal values whose axes lie nearest to HSE06's. An atom's spin is the net spin, in electrons, of all the space that is nearer to it than to any other atom, so a vacancy's is shared among its neighbours. The parts by angular momentum are those within its PAW sphere, which misses much of a diffuse orbital and can take in some of a neighbour's. Places are in Å from the defect's middle. They and the axes are in the Cartesian frame of the primitive cell below. A small v is a vacancy.", "notes": ["In the search this charge was never the lowest, at any Fermi level in the gap, so it would be seen only out of equilibrium, as after light or irradiation."], "structure_in_HSE06": {"in_words": "One Si lies between the sites, with 4 O at 1.58 to 1.82 Å. One S lies between the sites, with 2 O at 1.57 to 1.59 Å. A 2-fold site of O is empty, 2.96 Å from the Si and 2.97 Å from the S. A 4-fold site of Si is empty, 4.38 Å from the Si and 1.41 Å from the S. A 4-fold site of Si is empty, 1.35 Å from the Si and 4.34 Å from the S. Those two atoms are 5.61 Å apart. A host's atom between the sites, with an empty site beside it, has sometimes just swung aside, with its bonds whole.", "atoms_as_element_x_y_z_spin": ["Si -1.43 1.64 -1.80 0.00", "S 0.85 -2.13 1.66 0.53", "O -0.39 -1.17 1.64 0.06", "O 2.07 -1.13 1.80 0.06", "O -1.80 2.30 -0.42 0.00", "O -1.84 0.12 -1.88 0.00", "O 0.95 -1.92 -0.40 0.29", "O 0.08 1.85 -2.27 0.00", "O -2.38 2.61 -3.02 0.00"]}, "spin_on_all_atoms_by_element": {"HSE06": {"O": 0.45, "S": 0.53, "Si": 0.01}, "DD-PBE0": {"O": 0.45, "S": 0.54, "Si": 0.01}, "r²SCAN": {"O": 0.45, "S": 0.53, "Si": 0.01}, "PBEsol": {"O": 0.46, "S": 0.52, "Si": 0.02}}, "isotopes": {"³³S": {"I": "3/2", "γ/2π_MHz/T": 3.272, "Q_barn": -0.0678, "natural_abundance_percent": 0.76, "tests_on_radicals": {"with s-like spin": {"all_electron_a_in_HSE06_MHz": 230, "VASP's_error_percent": {"HSE06": 1, "r²SCAN": -3, "PBEsol": 3}}, "with pure p spin": {"all_electron_a_in_HSE06_MHz": 34.3, "VASP's_error_percent": {"HSE06": -1, "r²SCAN": -18, "PBEsol": 18}}, "VASP's_error_in_b_in_HSE06_percent": 0}}, "²⁹Si": {"I": "1/2", "γ/2π_MHz/T": -8.465, "natural_abundance_percent": 4.6832, "tests_on_radicals": {"with s-like spin": {"all_electron_a_in_HSE06_MHz": -416, "VASP's_error_percent": {"HSE06": 1, "r²SCAN": -5, "PBEsol": 2}}, "with pure p spin": {"all_electron_a_in_HSE06_MHz": -145, "VASP's_error_percent": {"HSE06": 3, "r²SCAN": -15, "PBEsol": 8}}, "VASP's_error_in_b_in_HSE06_percent": -1}}, "¹⁷O": {"I": "5/2", "γ/2π_MHz/T": -5.774, "Q_barn": -0.0256, "natural_abundance_percent": 0.038, "tests_on_radicals": {"with s-like spin": {"all_electron_a_in_HSE06_MHz": -275, "VASP's_error_percent": {"HSE06": 3, "r²SCAN": 15, "PBEsol": 6}}, "with pure p spin": {"all_electron_a_in_HSE06_MHz": -58.8, "VASP's_error_percent": {"HSE06": 5, "r²SCAN": 69, "PBEsol": 19}}, "VASP's_error_in_b_in_HSE06_percent": 2}}}, "about_the_shells": "No symmetry was imposed on the runs. The approximate point group has those of the crystal's operations that keep the nearby atoms within 0.07 Å (0.2 Å in a flexible network, if its bonds match), and the main spins and their couplings within 15%, in HSE06 or on a mesh if one was run. Spins and tensors are averaged over it, since the supercell and its k-point often have less symmetry than the defect. Where they split like nuclei by more than that, the group found is too low. A shell is the nuclei of one element that lie about as far from the defect's middle and whose principal values match within about 5% of the largest, by symmetry or by chance. Its values are their mean, and its place, neighbours and axis are those of one of them. Only the defect's own atoms, those with the most spin and the most strongly coupled are given, and none that lies nearly as close to the defect's image in the next cell. The values are for one frozen structure, whose spin can be gathered on fewer atoms than ESR finds. A real centre that hops or tunnels between like distortions shows their average, and one on another of the host's sites may differ.", "approximate_point_group": "C1", "shells": [{"nucleus": "³³S", "count": 1, "role": "the defect's own and the one with the most spin in HSE06", "place_Å": "0.85 -2.13 1.66", "neighbours": "2 O at 1.57 to 1.59 Å", "spin_on_each_atom": {"HSE06": 0.533, "DD-PBE0": 0.537, "r²SCAN": 0.534, "PBEsol": 0.52}, "spin_in_its_sphere_in_HSE06": {"s": 0.027, "p": 0.351, "d": 0.018}, "isotropic_a_MHz": {"HSE06": 104, "DD-PBE0": 127, "r²SCAN": 122, "PBEsol": 76.9}, "axial_b_MHz": {"HSE06": 68.0, "DD-PBE0": 70.2, "r²SCAN": 67.1, "PBEsol": 63.6}, "principal_values_in_HSE06_MHz": [240, 40.1, 31.1], "axis_of_b_in_HSE06": "-0.05 0.20 0.98", "quadrupole_coupling_eQVzz/h_MHz": {"HSE06": 37.6, "DD-PBE0": 37.7, "r²SCAN": 36.9, "PBEsol": 36.6}, "η_in_HSE06": 0.98}, {"nucleus": "²⁹Si", "count": 1, "role": "the defect's own", "place_Å": "-1.43 1.64 -1.80", "from_the_nearest_atom_with_the_most_spin_Å": 5.61, "neighbours": "4 O at 1.58 to 1.82 Å", "spin_on_each_atom": {"HSE06": 0.0, "DD-PBE0": 0.0, "r²SCAN": 0.0, "PBEsol": 0.0}, "isotropic_a_MHz": {"HSE06": 0.0, "DD-PBE0": -0.01, "r²SCAN": 0.01, "PBEsol": -0.01}, "axial_b_MHz": {"HSE06": -0.1, "DD-PBE0": -0.1, "r²SCAN": -0.1, "PBEsol": -0.1}, "principal_values_in_HSE06_MHz": [-0.2, 0.11, 0.1], "axis_of_b_in_HSE06": "-0.46 0.73 -0.50"}, {"nucleus": "¹⁷O", "count": 1, "place_Å": "0.95 -1.92 -0.40", "from_the_nearest_atom_with_the_most_spin_Å": 2.07, "neighbours": "1 Si at 1.59 Å", "spin_on_each_atom": {"HSE06": 0.29, "DD-PBE0": 0.303, "r²SCAN": 0.279, "PBEsol": 0.266}, "spin_in_its_sphere_in_HSE06": {"s": 0.014, "p": 0.242}, "isotropic_a_MHz": {"HSE06": -109, "DD-PBE0": -124, "r²SCAN": -118, "PBEsol": -88.2}, "core's_part_of_a_in_HSE06_MHz": 39.8, "axial_b_MHz": {"HSE06": -48.2, "DD-PBE0": -51.0, "r²SCAN": -46.6, "PBEsol": -42.3}, "principal_values_in_HSE06_MHz": [-205, -60.8, -60.0], "axis_of_b_in_HSE06": "-0.06 -0.33 0.94", "quadrupole_coupling_eQVzz/h_MHz": {"HSE06": -5.16, "DD-PBE0": -5.36, "r²SCAN": -5.04, "PBEsol": -4.73}, "η_in_HSE06": 0.9}, {"nucleus": "¹⁷O", "count": 1, "place_Å": "2.07 -1.13 1.80", "from_the_nearest_atom_with_the_most_spin_Å": 1.59, "neighbours": "1 S at 1.59 Å and 1 Si at 1.66 Å", "spin_on_each_atom": {"HSE06": 0.057, "DD-PBE0": 0.053, "r²SCAN": 0.06, "PBEsol": 0.065}, "spin_in_its_sphere_in_HSE06": {"s": 0.001, "p": 0.039}, "isotropic_a_MHz": {"HSE06": -2.11, "DD-PBE0": -2.96, "r²SCAN": -6.46, "PBEsol": -0.17}, "core's_part_of_a_in_HSE06_MHz": 7.58, "axial_b_MHz": {"HSE06": -10.9, "DD-PBE0": -10.7, "r²SCAN": -11.4, "PBEsol": -11.3}, "principal_values_in_HSE06_MHz": [-24.0, 9.14, 8.51], "axis_of_b_in_HSE06": "-0.40 0.00 0.92", "quadrupole_coupling_eQVzz/h_MHz": {"HSE06": -8.95, "DD-PBE0": -9.24, "r²SCAN": -8.75, "PBEsol": -8.34}, "η_in_HSE06": 0.44}, {"nucleus": "¹⁷O", "count": 1, "place_Å": "-0.39 -1.17 1.64", "from_the_nearest_atom_with_the_most_spin_Å": 1.57, "neighbours": "1 S at 1.57 Å and 1 Si at 1.66 Å", "spin_on_each_atom": {"HSE06": 0.059, "DD-PBE0": 0.056, "r²SCAN": 0.062, "PBEsol": 0.066}, "spin_in_its_sphere_in_HSE06": {"p": 0.039}, "isotropic_a_MHz": {"HSE06": -0.97, "DD-PBE0": -1.56, "r²SCAN": -5.16, "PBEsol": 0.2}, "core's_part_of_a_in_HSE06_MHz": 7.76, "axial_b_MHz": {"HSE06": -11.0, "DD-PBE0": -10.8, "r²SCAN": -11.6, "PBEsol": -11.2}, "principal_values_in_HSE06_MHz": [-22.9, 10.4, 9.58], "axis_of_b_in_HSE06": "0.28 -0.03 0.96", "quadrupole_coupling_eQVzz/h_MHz": {"HSE06": -8.98, "DD-PBE0": -9.26, "r²SCAN": -8.77, "PBEsol": -8.38}, "η_in_HSE06": 0.33}, {"nucleus": "²⁹Si", "count": 1, "place_Å": "1.85 -3.10 -0.99", "from_the_nearest_atom_with_the_most_spin_Å": 2.99, "neighbours": "4 O at 1.59 to 1.64 Å", "spin_on_each_atom": {"HSE06": 0.006, "DD-PBE0": 0.004, "r²SCAN": 0.006, "PBEsol": 0.009}, "spin_in_its_sphere_in_HSE06": {"s": -0.002, "p": 0.001, "d": 0.004}, "isotropic_a_MHz": {"HSE06": 14.9, "DD-PBE0": 17.8, "r²SCAN": 15.3, "PBEsol": 11.7}, "axial_b_MHz": {"HSE06": -1.54, "DD-PBE0": -1.49, "r²SCAN": -1.57, "PBEsol": -1.67}, "principal_values_in_HSE06_MHz": [17.4, 15.4, 11.8], "axis_of_b_in_HSE06": "-0.41 0.66 -0.63"}, {"nucleus": "²⁹Si", "count": 1, "place_Å": "-1.70 -1.15 2.65", "from_the_nearest_atom_with_the_most_spin_Å": 2.91, "neighbours": "4 O at 1.59 to 1.66 Å", "spin_on_each_atom": {"HSE06": 0.002, "DD-PBE0": 0.001, "r²SCAN": 0.002, "PBEsol": 0.003}, "spin_in_its_sphere_in_HSE06": {"s": 0.001, "p": 0.001}, "isotropic_a_MHz": {"HSE06": -7.98, "DD-PBE0": -6.21, "r²SCAN": -8.34, "PBEsol": -11.6}, "axial_b_MHz": {"HSE06": -0.89, "DD-PBE0": -0.78, "r²SCAN": -0.89, "PBEsol": -1.09}, "principal_values_in_HSE06_MHz": [-9.76, -7.17, -7.02], "axis_of_b_in_HSE06": "0.95 0.03 -0.30"}, {"nucleus": "¹⁷O", "count": 1, "place_Å": "0.91 -2.11 5.15", "from_the_nearest_atom_with_the_most_spin_Å": 3.5, "neighbours": "2 Si at 1.61 to 1.62 Å", "spin_on_each_atom": {"HSE06": 0.012, "DD-PBE0": 0.012, "r²SCAN": 0.013, "PBEsol": 0.015}, "spin_in_its_sphere_in_HSE06": {"s": 0.001, "p": 0.003}, "isotropic_a_MHz": {"HSE06": -6.5, "DD-PBE0": -5.91, "r²SCAN": -8.27, "PBEsol": -8.35}, "core's_part_of_a_in_HSE06_MHz": 0.45, "axial_b_MHz": {"HSE06": -0.9, "DD-PBE0": -0.88, "r²SCAN": -1.08, "PBEsol": -0.92}, "principal_values_in_HSE06_MHz": [-8.29, -5.62, -5.59], "axis_of_b_in_HSE06": "0.11 -0.10 0.99", "quadrupole_coupling_eQVzz/h_MHz": {"HSE06": -5.45, "DD-PBE0": -5.54, "r²SCAN": -5.2, "PBEsol": -5.17}, "η_in_HSE06": 0.23}], "agreement_between_methods": {"about": "Each is against HSE06. The overlap is 1 − Σ|s − s′|/Σ(|s| + |s′|) over all atoms, and is 1 where their spins are the same. The counts and the mean are over the shells above that have a principal value of 5 MHz or more in HSE06, and the mean is of the changes' sizes, in the principal value whose axis lies nearest to that of HSE06's largest.", "DD-PBE0": {"overlap_of_the_atoms'_spins": 0.98, "shells_with_the_same_sign_of_a": "7 of 7", "same_strongest_shell": true, "mean_change_in_the_largest_principal_value_percent": 10}, "r²SCAN": {"overlap_of_the_atoms'_spins": 0.99, "shells_with_the_same_sign_of_a": "7 of 7", "same_strongest_shell": true, "mean_change_in_the_largest_principal_value_percent": 13}, "PBEsol": {"overlap_of_the_atoms'_spins": 0.96, "shells_with_the_same_sign_of_a": "6 of 7", "same_strongest_shell": true, "mean_change_in_the_largest_principal_value_percent": 17}}, "host_crystal": {"space_group": "P3_221", "primitive_cell_Å": ["4.9192 0.0000 0.0000", "-2.4596 4.2602 0.0000", "0.0000 0.0000 5.4160"], "supercell_matrix": [[-2, 1, 0], [-2, -3, 0], [2, 1, 2]], "nearest_image_Å": 13}, "run_times": ["a rough start in PBEsol or PBEsol+U, an HSE06 relaxation, and the couplings in HSE06 and then in the three other methods, in VASP (143 atoms): 4,523 s on 16 vCPUs (AMD EPYC)."]}